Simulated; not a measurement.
{"what": "the O 1s and Ga 2p XPS lines at a defect", "defect": "interstitial H", "place": "0.1 Å into the β-Ga₂O₃ from interface 1, β-Ga₂O₃(-201) under amorphous SiO₂", "stack": "amorphous SiO₂ on β-Ga₂O₃(-201)", "model": "The clean cell has 249 atoms and is 10.6 × 10.6 Å in the plane. It repeats 14 Å of β-Ga₂O₃ and 13 Å of amorphous SiO₂, with no vacuum. The periodic stack has 14 Å of β-Ga₂O₃(-201), at its own lattice, and 13 Å of amorphous SiO₂, with two abrupt interfaces and no hydrogen. The glass was melted and quenched between the crystal's faces, with springs to keep the crystal whole, on the learned potential NEP89, and then annealed on the learned potential PET-MAD, while a restraint kept the layers from polarising along the normal. This one was chosen from 8 that r²SCAN relaxed, by their energies, gaps, built-in fields and odd coordinations. r²SCAN aged it by keeping whichever of 210 local disturbances lowered it, and relaxed its atoms and its period. In r²SCAN its highest filled orbital is a tail state, mostly on one O atom. It is one model of many possible local structures. In HSE06 the clean stack has filled states on O up to 0.4 eV over the crystal's valence edge, which can take a hole from a defect.", "method": "XPS binding energies by ΔSCF in VASP 6.6.1, with plane waves to 420 eV and PAW potentials, in the screened hybrid HSE06, the meta-GGA r²SCAN and the GGA PBEsol, each self-consistent. A binding energy is the total energy with one core electron taken from one atom, less the ground state's, with the atoms held. The valence electrons relax about the hole. The hole is spherical and has no spin, and the other core electrons are frozen, so there are no multiplets, spin–orbit splittings, satellites or widths. The structures were relaxed beforehand in our DFT code's HSE06. The runs have the one k-point (¼, ¼, ¼). The electron leaves the cell, and the hole's periodic images are removed by this study's own solution of Komsa and Pasquarello's model, with the layers' calculated optical permittivities. That leaves a lone hole at its nearest interface, with the thick layer on each side going on for ever, and with any layer of under 8.5 Å between them as it is. No layer has free carriers. The defect has the lowest form that a search found near its site, from starts that were built by rule or proposed by learned potentials. It's named as it was built, and its bonds show what it became. Only a few of the added and near atoms have a hole. Most near ones were picked for a bond to an added atom or for the largest change of their potential in our DFT code, so they aren't typical. Each charge has the spin that a search for lower electronic states found in our DFT code, and keeps it with the hole. Of the charges that stayed at the defect, those given are up to three that HSE06 has lowest as the Fermi level crosses the upper half of the gap of β-Ga₂O₃, with the one at its top, and the neutral one of a bare O vacancy. None under −4 was tried, and those over +4 only for some impurities and added protons. The defect's own images are removed by that model too, with static permittivities, and its cell is lined up with the clean stack at the far atoms. The PAW files are Ga_d, H, O and Si_GW. VASP's warning from BRMIX comes once, as a charged cell's run starts from neutral atoms' densities, and is harmless there. Where mixing didn't settle, a run went on by direct minimisation, and any error from FEXCP is that first try's.", "known_errors": "Against measurements, this study's HSE06 values (r²SCAN's at metals) were off on average by 0.32 eV (28.4%) in 55 shifts of atoms at interfaces or defects (with the right sign in 50 of the 51 of 0.3 eV or more), 0.33 eV (12.1%) in 16 shifts between layers (with the right sign in 16 of the 16 of 0.3 eV or more) and 0.42 eV (42% of a typical shift of 1 eV) in 38 lines counted from another element's or from a metal's Fermi level. Our marks are 25% with nine right signs in ten for each of the first two groups, and 0.5 eV for the third. By those, the first misses. Without GeO₂'s values, whose miss led us to change Ge's PAW file, the first group was 0.29 eV (26.6%) off, and the first misses. 49 more measured values have no calculated one. A measured peak's assignment to a bonding is itself often inferred, and some were measured on another shell, as Ga's and Ge's 3d. Of the shifts in the first two groups, O's 12 were 0.50 eV (32.1%) off; Ga's 6 were 0.39 eV (55%) off, too small. As a test of the frozen core, HSE06's shifts between gas molecules were set against all-electron ΔSCF in PySCF: O 1s was, on average over 15 shifts, 0.02 eV (1%) off; Ga 2p was, on average over 2 shifts, 0.08 eV (5%) too large. In r²SCAN, a cell of twice the area moved six shifts in three clean stacks by up to 0.04 eV (4% of a shift of 1 eV), and a 4 × 4 mesh of k-points by up to 0.01. A shift between two layers includes this model's interface dipole. Its error can only be judged from the band offsets, which have the functional's own error too. In our DFT code's HSE06 its barrier for holes from β-Ga₂O₃ into amorphous SiO₂, as a mean over its interfaces, is 0.39 eV (39%) under the median of 3 laboratories' measurements, which span 0.8 eV. Over this study's defects the size checks average 0.02, 0.03 and 0.07 eV at charges 0, ±1 and ±2 (about 9, 3 and 6% of the initial-state changes), though far-reaching forms have none. At ±3 and ±4, where few have one, the correction for the defect's images averages 0.4 eV (25%). No higher charge has one, so those are the least sure. ", "notes": ["With the defect in charge −1, 6 bonds beyond the defect's own atoms have formed or broken, so the changes include a rearrangement of the stack."], "conventions": "A shift is positive where the binding energy is higher, and counts from a layer's mean line in the clean stack: O 1s and Ga 2p from that of the β-Ga₂O₃. A mean line is that of the layer's regular inner atoms, with their mean initial state and the mean screening of up to three of them. A shift's initial-state part is that of the core's Kohn–Sham level in the ground state, and its final-state part is the rest, which comes from how the hole is screened. Each binding energy is calculated as a difference from the same line in a gas, and put on an absolute scale by the measured O 1s at 539.9 eV in H₂O (as given in Huang, J. Chem. Theory Comput., 20, 7990, 2024). A shift uses no measured value. The valence edge of β-Ga₂O₃ is its bulk's, at the layer's middle in the clean stack, in each functional's own bands, and a crystal's includes spin–orbit coupling. Its distance from this cell's last filled level is our DFT code's, with r²SCAN's for PBEsol. A measurement from the Fermi level is higher by that level's height over the edge. An IAO charge is an atom's charge in our DFT code's intrinsic atomic orbitals, in HSE06, without the hole. Atoms keep their numbers in the clean stack. A depth counts from the plane that divides two layers, which an interface's own atoms can lie on either side of. Interface 1 is β-Ga₂O₃(-201) under amorphous SiO₂. Interface 2 is β-Ga₂O₃(-201) over amorphous SiO₂. Added atoms follow the last. A change is an atom's binding energy with the defect, less its own in the clean stack. Places in Å count from the defect's centre, with z across the layers. In the model of the images the defect is three Gaussian charges of either sign, at that centre and 4 Å above and below it, which add up to its own and are fitted to the far atoms' levels. A size check is what a cell of twice the area, relaxed again, would add to a line's initial-state part, going by the potential at that atom in our DFT code's HSE06. The values don't include it.", "mean_lines_of_the_clean_stack": [{"line": "Ga 2p", "layer": "β-Ga₂O₃", "inner_atoms": 30, "of_which_a_hole_counts_in_the_mean": 3, "shift_eV": "the zero", "Ga 2p binding energy from the valence edge of β-Ga₂O₃, less that of gaseous GaCl₃ from the vacuum, eV": {"HSE06": -11.43, "r²SCAN": -10.66, "PBEsol": -10.39}, "standard_deviation_of_their_initial_state_shifts_in_PBEsol_eV": 0.15, "slope_of_the_layer's_initial_state_shifts_along_z_in_PBEsol_eV_per_nm": -0.08, "part of the line that is screening by the other layers, in the continuum model, eV": 0.04}, {"line": "O 1s", "layer": "β-Ga₂O₃", "inner_atoms": 58, "of_which_a_hole_counts_in_the_mean": 3, "shift_eV": "the zero", "O 1s binding energy from the valence edge of β-Ga₂O₃, eV": {"HSE06": 527.84, "r²SCAN": 528.67, "PBEsol": 529.0}, "standard_deviation_of_their_initial_state_shifts_in_PBEsol_eV": 0.23, "slope_of_the_layer's_initial_state_shifts_along_z_in_PBEsol_eV_per_nm": -0.08, "part of the line that is screening by the other layers, in the continuum model, eV": 0.04}, {"line": "O 1s", "layer": "amorphous SiO₂", "inner_atoms": 39, "of_which_a_hole_counts_in_the_mean": 3, "shift_eV": {"HSE06": 1.44, "r²SCAN": 1.46, "PBEsol": 1.38}, "O 1s binding energy from the valence edge of β-Ga₂O₃, eV": {"HSE06": 529.28, "r²SCAN": 530.13, "PBEsol": 530.38}, "standard_deviation_of_their_initial_state_shifts_in_PBEsol_eV": 0.19, "slope_of_the_layer's_initial_state_shifts_along_z_in_PBEsol_eV_per_nm": -0.15, "part of the line that is screening by the other layers, in the continuum model, eV": -0.08}], "the_same_atoms_in_the_clean_stack": [{"atom": "O125", "place": "1.4 Å into the β-Ga₂O₃ from interface 1", "bonds_angstrom": {"Ga47": 1.863, "Ga54": 1.88, "Ga48": 1.95}, "bond_angles_degrees": [97, 105, 108], "iao_charge": -0.78, "O 1s shift, eV": {"HSE06": -1.01, "r²SCAN": -1.01, "PBEsol": -0.91}, "parts_of_PBEsol's_shift_eV": {"initial_state": -0.99, "final_state": 0.08}}, {"atom": "Ga56", "place": "1.2 Å into the β-Ga₂O₃ from interface 1", "bonds_angstrom": {"O135": 1.788, "O144": 1.819, "O142": 1.833, "O102": 2.036}, "iao_charge": 1.15, "Ga 2p shift, eV": {"HSE06": 0.38, "r²SCAN": 0.39, "PBEsol": 0.36}, "parts_of_PBEsol's_shift_eV": {"initial_state": 0.39, "final_state": -0.03}}, {"atom": "O245", "place": "1.5 Å into the amorphous SiO₂ from interface 1", "bonds_angstrom": {"Si181": 1.639, "Si180": 1.651}, "bond_angles_degrees": [133], "iao_charge": -0.91, "O 1s shift, eV": {"HSE06": 1.65, "r²SCAN": 1.64, "PBEsol": 1.54}, "parts_of_PBEsol's_shift_eV": {"initial_state": 0.36, "final_state": 1.18}}], "with_the_defect": [{"charge": "+1", "net_spin_moment_mu_B": 0, "Fermi levels at which our DFT code's HSE06 has it lowest of the charges that stayed at the defect, in eV over the valence edge of β-Ga₂O₃ where that layer comes nearest, in a gap of 4.19 eV": [0.0, 4.05], "place": "0.3 Å into the β-Ga₂O₃ from interface 1", "new_bonds_angstrom": {"O125–H250": 0.96}, "atoms_with_a_hole": [{"atom": "O125", "which": "bonded to the added H", "place": "1.3 Å into the β-Ga₂O₃ from interface 1", "bonds_angstrom": {"H250": 0.962, "Ga47": 1.978, "Ga54": 2.039, "Ga48": 2.14}, "iao_charge": -0.68, "O 1s shift, eV": {"HSE06": 2.18, "r²SCAN": 2.19, "PBEsol": 2.05}, "parts_of_PBEsol's_shift_eV": {"initial_state": 1.32, "final_state": 0.73}, "change_eV": {"HSE06": 3.2, "r²SCAN": 3.19, "PBEsol": 2.96}, "parts_of_PBEsol's_change_eV": {"initial_state": 2.3, "final_state": 0.66}, "size_check_eV": 0.01}, {"atom": "Ga56", "which": "4.5 Å from the defect's centre", "place": "1.2 Å into the β-Ga₂O₃ from interface 1", "bonds_angstrom": {"O135": 1.785, "O144": 1.827, "O142": 1.827, "O102": 2.082}, "iao_charge": 1.16, "Ga 2p shift, eV": {"HSE06": 0.84, "r²SCAN": 0.84, "PBEsol": 0.78}, "parts_of_PBEsol's_shift_eV": {"initial_state": 0.82, "final_state": -0.04}, "change_eV": {"HSE06": 0.47, "r²SCAN": 0.45, "PBEsol": 0.42}, "parts_of_PBEsol's_change_eV": {"initial_state": 0.43, "final_state": -0.01}, "size_check_eV": 0.03}, {"atom": "O245", "which": "5.0 Å from the defect's centre", "place": "1.5 Å into the amorphous SiO₂ from interface 1", "bonds_angstrom": {"Si181": 1.643, "Si180": 1.657}, "bond_angles_degrees": [131], "iao_charge": -0.9, "O 1s shift, eV": {"HSE06": 1.95, "r²SCAN": 1.93, "PBEsol": 1.82}, "parts_of_PBEsol's_shift_eV": {"initial_state": 0.67, "final_state": 1.15}, "change_eV": {"HSE06": 0.3, "r²SCAN": 0.29, "PBEsol": 0.28}, "parts_of_PBEsol's_change_eV": {"initial_state": 0.31, "final_state": -0.03}, "size_check_eV": 0.04}], "near_atoms_angstrom": {"H250": [0.0, 0.0, 0.0], "O125": [0.07, 0.02, -0.96], "Ga47": [1.81, 0.28, -1.86], "Ga54": [-1.19, 1.29, -1.94], "Ga48": [-0.35, -1.82, -1.97], "O145": [0.67, -2.77, -0.63], "O144": [2.78, -0.83, -0.49], "O136": [-2.72, 0.74, -0.91], "O189": [0.78, 2.36, 1.65], "O137": [-0.51, 2.82, -1.0], "O124": [2.27, 2.07, -0.65], "O121": [-2.05, -2.15, -1.16], "O222": [-1.46, 1.21, 2.59], "O112": [-1.45, -0.4, -3.01], "Si165": [2.29, 2.28, 1.01], "O103": [1.28, -1.21, -2.93], "O116": [0.84, 1.6, -2.95], "Ga56": [4.45, -0.18, -0.86], "O245": [4.57, -1.17, 1.79]}, "PBEsol's initial-state changes of the near atoms' lines, with no hole, eV": {"O125 1s": 2.3, "Ga47 2p": 0.87, "Ga54 2p": 0.73, "Ga48 2p": 0.74, "O145 1s": 0.52, "O144 1s": 0.54, "O136 1s": 0.48, "O189 1s": 0.47, "O137 1s": 0.44, "O124 1s": 0.48, "O121 1s": 0.53, "O222 1s": 0.41, "O112 1s": 0.71, "Si165 2p": 0.41, "O103 1s": 0.73, "O116 1s": 0.74}}, {"charge": "−1", "net_spin_moment_mu_B": 0, "Fermi levels at which our DFT code's HSE06 has it lowest of the charges that stayed at the defect, in eV over the valence edge of β-Ga₂O₃ where that layer comes nearest, in a gap of 4.19 eV": [4.06, 4.19], "place": "1.1 Å into the β-Ga₂O₃ from interface 1", "new_bonds_angstrom": {"Ga56–O245": 1.82, "Ga56–H250": 1.6, "O144–Si181": 1.6}, "broken_bonds_angstrom": {"Ga47–O144": 4.42, "Ga56–O102": 3.15, "Ga56–O144": 2.8, "Si181–O245": 2.83}, "atoms_with_a_hole": [{"atom": "O125", "which": "3.0 Å from the defect's centre", "place": "1.4 Å into the β-Ga₂O₃ from interface 1", "bonds_angstrom": {"Ga47": 1.891, "Ga54": 1.927, "Ga48": 1.933}, "bond_angles_degrees": [100, 104, 105], "iao_charge": -0.78, "O 1s shift, eV": {"HSE06": -1.33, "r²SCAN": -1.31, "PBEsol": -1.21}, "parts_of_PBEsol's_shift_eV": {"initial_state": -1.18, "final_state": -0.03}, "change_eV": {"HSE06": -0.31, "r²SCAN": -0.31, "PBEsol": -0.3}, "parts_of_PBEsol's_change_eV": {"initial_state": -0.2, "final_state": -0.1}, "size_check_eV": 0.02}, {"atom": "Ga56", "which": "bonded to the added H", "place": "0.6 Å into the β-Ga₂O₃ from interface 1", "bonds_angstrom": {"H250": 1.599, "O245": 1.815, "O135": 1.836, "O142": 1.884}, "iao_charge": 0.98, "Ga 2p shift, eV": {"HSE06": -0.7, "r²SCAN": -0.64, "PBEsol": -0.63}, "parts_of_PBEsol's_shift_eV": {"initial_state": -0.42, "final_state": -0.21}, "change_eV": {"HSE06": -1.07, "r²SCAN": -1.03, "PBEsol": -0.99}, "parts_of_PBEsol's_change_eV": {"initial_state": -0.81, "final_state": -0.18}, "size_check_eV": 0.1}, {"atom": "O245", "which": "3.1 Å from the defect's centre", "place": "1.1 Å into the amorphous SiO₂ from interface 1", "bonds_angstrom": {"Si180": 1.592, "Ga56": 1.815}, "bond_angles_degrees": [137], "iao_charge": -0.87, "O 1s shift, eV": {"HSE06": -0.7, "r²SCAN": -0.68, "PBEsol": -0.65}, "parts_of_PBEsol's_shift_eV": {"initial_state": -1.42, "final_state": 0.77}, "change_eV": {"HSE06": -2.35, "r²SCAN": -2.32, "PBEsol": -2.19}, "parts_of_PBEsol's_change_eV": {"initial_state": -1.78, "final_state": -0.41}, "size_check_eV": 0.05}], "near_atoms_angstrom": {"H250": [0.0, 0.0, 0.0], "Ga56": [1.5, 0.25, 0.49], "Ga47": [-1.32, 0.99, -1.3], "Ga57": [-0.58, -2.33, 0.96], "O144": [-0.03, -1.26, 2.28], "O102": [0.35, 1.49, -2.17], "O227": [-0.59, 1.3, 2.27], "O142": [1.89, 2.05, 0.09], "O135": [2.63, -0.82, -0.48], "O124": [-0.89, 2.69, -0.01], "O103": [-1.76, -0.62, -2.23], "O132": [0.47, -2.86, -0.46], "O125": [-2.91, 0.63, -0.33], "O245": [2.24, 0.07, 2.14], "O97": [1.05, -1.33, -2.67], "O145": [-2.3, -2.2, 0.26], "Si181": [-0.37, -0.01, 3.22]}, "PBEsol's initial-state changes of the near atoms' lines, with no hole, eV": {"Ga56 2p": -0.81, "Ga47 2p": -0.18, "Ga57 2p": -0.59, "O144 1s": -1.16, "O102 1s": -0.97, "O227 1s": -0.49, "O142 1s": -0.7, "O135 1s": -0.78, "O124 1s": -0.3, "O103 1s": -0.21, "O132 1s": -0.27, "O125 1s": -0.2, "O245 1s": -1.78, "O97 1s": -0.37, "O145 1s": -0.28, "Si181 2p": -0.69}}], "agreement_of_the_functionals_on_the_changes": {"margin": 0.1, "all methods": {"on_each_atom's_sign": {"agree": 6, "disagree": 0}, "on_each_pair's_order": {"agree": 15, "disagree": 0}}, "r²SCAN against HSE06": {"on_each_atom's_sign": {"agree": 6, "disagree": 0}, "on_each_pair's_order": {"agree": 15, "disagree": 0}, "mean_difference": 0.005, "mean_absolute_difference_as_percent_of_the_mean_size": 1.4, "mean_absolute_difference_in_changes_between_atoms_as_percent_of_their_mean_size": 1.3}, "PBEsol against HSE06": {"on_each_atom's_sign": {"agree": 6, "disagree": 0}, "on_each_pair's_order": {"agree": 15, "disagree": 0}, "mean_difference": -0.01, "mean_absolute_difference_as_percent_of_the_mean_size": 7.3, "mean_absolute_difference_in_changes_between_atoms_as_percent_of_their_mean_size": 7.3}}, "median minutes for one hole on 32 CPUs, with each functional starting from the last one's orbitals": {"PBEsol": 4.2, "r²SCAN": 4.1, "HSE06": 32.8}, "run_times": ["single points of the ground state in VASP, in PBEsol, then r²SCAN, then HSE06, 3 runs (249 to 250 atoms): 2,989 to 5,209 s each on 32 vCPUs (AMD EPYC).", "single points with a core hole in VASP, in PBEsol, then r²SCAN, then HSE06, 18 runs (249 to 250 atoms): 1,901 to 3,936 s each on 32 vCPUs (AMD EPYC, Intel Xeon)."]}